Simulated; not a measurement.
{"fragment": "ZnCl2", "formula": "ZnCl2", "face": "W(110)", "about": "Part of a network of reactions for the thermal atomic layer deposition of W on itself. The slab was cut from the crystal at rev-vdW-DF2's lattice (a = 3.172 Å), and is 6.7 Å thick, with its lowest 50% of atoms held. In rev-vdW-DF2's tests of this slab with Cl, CO and an adatom, a finer k-mesh than the energies' moved an energy of adsorption by up to 0.04 eV (2.1%), a wider cell (where the site was the same) by 0.010 eV (0.5%), and more held layers by 0.02 eV (0.8%), where the percentages are of those energies' mean size.", "method": "Plane-wave PAW DFT. rev-vdW-DF2 made the structures and vibrations, from starts that learned potentials proposed, and r²SCAN+rVV10, optB88-vdW and RPBE are single points on those structures. optB88-vdW is close kin to rev-vdW-DF2, so their agreement shows little, and RPBE has no dispersion, so it binds large fragments too weakly. A star marks what is adsorbed. Each fragment is alone in its cell on a clean face, where a film that grows is crowded and rough. Energies are electronic, with no zero-point energy unless they say so. The slab is W64, with its lowest 32 atoms held, in a cell of 1.14 nm² by 27.5 Å, with a dipole correction. Its k-mesh is 3×3 for structures and 3×3 for energies, which are extrapolated from a Gaussian smearing of 0.2 eV. Each energy had a search for lower electronic states. rev-vdW-DF2's also tested for a magnet, and the other methods have spin only where it found one. Free molecules and solids were relaxed in rev-vdW-DF2 too, in cells and meshes of their own, and each method has one cutoff for them and the slab. Atoms count as bonded within 1.22 times the sum of their covalent radii plus 0.1 Å, and hollows of different stacking aren't told apart. Wavenumbers are with the slab held still, so by the reduced mass the stretch of a bond to one of its atoms is too low, by up to about half where that atom is much the lighter.", "search": "The learned potential PET-MAD relaxed 112 starts, which were made by docking it at random sites. It then tried 64 changes to the lowest. Another learned potential relaxed 144 more starts. DFT relaxed 3 of the proposed structures. Its state came from none of those searches' starts, but from a second search or a saddle's descent.", "known_errors": ["Against 9 binding energies of H, O and small molecules on Ru, Rh and Ir, derived from measurements, the mean absolute error was 0.33 eV (29% of the mean size) in rev-vdW-DF2, 0.49 (43%) in r²SCAN+rVV10, 0.33 (29%) in optB88-vdW and 0.29 (25%) in RPBE. In rev-vdW-DF2, all of them were too strong. RPBE's error is mostly that of NH₃ and two alkanes, which it binds too weakly or not at all. In rev-vdW-DF2, 7 differences between them of over 0.2 eV (0.61 on average) were 25% off, and 100% had the right sign. So rev-vdW-DF2 missed our pass mark (0.2 eV and 25%, with differences under 50% off and 85% right in sign). Trends between faces are barely tested. No measured case had a halogen, a precursor or a large ligand, or was on Mo or a compound.", "In all 26 whole reactions that were checked against tabulated enthalpies (of metal halides, carbonyls and RuO₄), all four methods put the way from the gaseous precursor to the film too far uphill, by a mean 1.6 to 1.9 eV a molecule (47% to 57% of the mean size). Their spread doesn't show this error, and how it's shared among the steps is unknown.", "A random 75 early fragments were searched again, about three times as hard and from another seed. In rev-vdW-DF2 that found a state over 0.1 eV lower (3% of a mean formation energy) in 6 of them, by at most 0.8 eV. The larger ones among them had had about 50 to 65 starts on PET-MAD, where later ones have 112."], "first_starts_that_became_something_else_on_PET-MAD": {"Zn* + 2 Cl*": 73, "ZnCl* + Cl*": 37}, "adsorption_energy_eV": {"reaction": "ZnCl2(g) → ZnCl2*", "rev-vdW-DF2": -2.21, "r²SCAN+rVV10": -2.49, "optB88-vdW": -2.23, "RPBE": -1.2, "range": "1.29 eV, 63% of their mean size (0.28 eV without RPBE)", "signs": "agree"}, "formation_energy_eV": {"reaction": "Zn(solid) + 2 HCl(g) → ZnCl2* + H2(g)", "rev-vdW-DF2": -3.0, "r²SCAN+rVV10": -3.22, "optB88-vdW": -3.1, "RPBE": -2.26, "range": "0.96 eV, 33% of their mean size (0.22 eV without RPBE)", "signs": "agree"}, "desorption": {"about": "Whole, by detailed balance with an ideal gas, assuming that every collision sticks with no barrier, on 15 sites a nm². It may react sooner. The adsorbate's atoms vibrate harmonically on a rigid slab, with imaginary modes and those under 50 cm⁻¹ raised to that, which understates the entropy of what is loosely bound.", "°C": [200, 300, 400], "rev-vdW-DF2_zero_point_change_on_adsorbing_eV": 0.0, "free_energy_of_adsorption_at_10_Pa_eV": {"rev-vdW-DF2": [-1.09, -0.86, -0.64], "r²SCAN+rVV10": [-1.37, -1.14, -0.92], "optB88-vdW": [-1.1, -0.88, -0.66], "RPBE": [-0.08, 0.14, 0.37]}, "log10_rate_constant_per_s": {"rev-vdW-DF2": [-7.7, -3.8, -1.0], "r²SCAN+rVV10": [-10.7, -6.2, -3.1], "optB88-vdW": [-7.9, -3.9, -1.2], "RPBE": [3.0, 5.1, 6.5], "range": [13.7, 11.3, 9.6], "range_without_RPBE": [3.0, 2.4, 2.1]}}, "in_rev-vdW-DF2": {"bonded": "Zn to 4 W; Cl to 1 W (×2)", "bonds_to_the_slab_Å": {"Zn1–W(s)": [2.69, 2.69, 2.88, 2.94], "Cl2–W(s)": [2.57], "Cl3–W(s)": [2.56]}, "own_bonds_Å": {"Zn1–Cl2": 2.38, "Zn1–Cl3": 2.4}, "bader_charge_e": -0.67, "bader_charges_e": {"Zn1": 0.47, "Cl2": -0.57, "Cl3": -0.57}, "work_function_eV": {"clean": 5.02, "with_it": 5.08}, "d_band_centre_of_the_bonded_atoms_when_clean_eV": 0.0, "largest_move_of_a_slab_atom_Å": 0.16, "wavenumbers_cm-1": "18i 42 64 79 86 122 156 238 254", "structure_Å": "Zn1 0.00 0.00 2.03; Cl2 -1.87 1.31 2.73; Cl3 1.88 -1.34 2.71; W(s) -1.00 -1.35 -0.06; W(s) -1.85 1.31 0.16; W(s) 1.79 -1.27 0.16; W(s) 0.94 1.39 -0.06"}, "doubts": ["Some of these results are doubtful; see the notes after them."], "notes_on_the_results": {"doubts": ["In DFT 2 of its 3 starts didn't stay whole, and the lowest of those became ZnCl* + Cl*, so this minimum may be a high and short-lived one, whose energy is no guide to how strongly the face binds it."]}, "run_times": ["a search for a fragment's poses with the learned potential PET-MAD (67 atoms): 232 s on 16 vCPUs (AMD EPYC).", "relaxations with a learned potential, and not DFT (67 atoms): 21 s on one shared H100.", "rev-vdW-DF2 relaxation of a slab, 4 runs (64 to 67 atoms): 76 to 577 s each on 16 vCPUs (AMD EPYC, Intel Xeon).", "rev-vdW-DF2 single point on a slab, with a search for lower electronic states, 3 runs (64 to 67 atoms): 57 to 358 s each on 16 vCPUs (AMD EPYC, Intel Xeon).", "r²SCAN+rVV10 single point on a slab, with a search for lower electronic states, 2 runs (64 to 67 atoms): 232 to 507 s each on 16 vCPUs (Intel Xeon).", "optB88-vdW single point on a slab, with a search for lower electronic states, 2 runs (64 to 67 atoms): 48 to 115 s each on 16 vCPUs (AMD EPYC, Intel Xeon).", "RPBE single point on a slab, with a search for lower electronic states, 2 runs (64 to 67 atoms): 58 to 161 s each on 16 vCPUs (Intel Xeon).", "rev-vdW-DF2 force constants of an adsorbate by finite differences in the DFT code (67 atoms): 1,420 s on 16 vCPUs (Intel Xeon)."]}